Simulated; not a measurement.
{"formula": "Ta6FeRu5", "space_group": "Immm", "property": "Mössbauer parameters", "of": {"nucleus": "99Ru"}, "method": {"name": "r²SCAN", "program": "dft", "known_error": "In our tests its isomer shifts missed 11 measured ones by 0.06 mm/s on average, of a range of 1.9."}, "notes": ["The parameters are for atoms at rest. Velocities are for the γ ray of 89.4 keV. The coupling is eQVzz, for the excited level's tabulated quadrupole moment Q of +231 mb (Stone, IAEA, INDC(NDS)-0833, 2021). A site's number counts its element's sites in the structure's order.", "The hyperfine field rests on the calculated magnetic order, leaves out its orbital and dipolar parts, which can be as large, and isn't given as a value. In our tests on two oxides, with parallel spins, it was 0.9 and 2.9 times the measured one.", "The isomer shift is against Ru metal, from the density at the nucleus by a straight line that is fitted to the measured shifts of 11 sites. Four of those are complex ions, which we calculated in salts of our own choice. We haven't compared this nucleus's calculated couplings with measured ones.", "Spin–orbit coupling is left out, which can move the gradients at and beside Ta. In our tests it moved some heavy elements' by next to nothing, and Bi's in Bi₂Se₃ by over half.", "The gradients are those of the magnetic state, whose order, uneven filling of the orbitals or slight distortion can give a site a gradient or an asymmetry that the structure's symmetry forbids.", "The remaining notes are on the crystal's structure and ground state.", "r²SCAN puts the magnetic metals Cr, Fe and Co too low in energy beside many of their compounds, so one that has been made can seem unstable, most of all where that element is among its competing phases.", "r²SCAN can give a metal moments that are too large, or that the real one lacks, and can choose the wrong order."], "caution": "The crystal's structure or ground state is in some doubt; see the notes after the results.", "values": {"sites": {"Ru1": {"isomer_shift_mm_per_s": 0.05, "quadrupole_coupling_mm_per_s": -0.46, "Vzz_1e21_V_per_m2": -6.0, "asymmetry": 0.11, "Vzz_axis": "along b", "contact_hyperfine_field_T": null}, "Ru2": {"isomer_shift_mm_per_s": 0.05, "quadrupole_coupling_mm_per_s": 0.35, "Vzz_1e21_V_per_m2": 4.48, "asymmetry": 0.27, "Vzz_axis": "along b", "contact_hyperfine_field_T": null}, "Ru3": {"isomer_shift_mm_per_s": -0.05, "quadrupole_coupling_mm_per_s": 0.15, "Vzz_1e21_V_per_m2": 1.91, "asymmetry": 0.21, "Vzz_axis": "along b", "contact_hyperfine_field_T": null}}, "mean_isomer_shift_mm_per_s": 0.01}, "structure": {"cell": {"a": 4.422, "b": 6.297, "c": 13.377}, "sites": [["Ta", "4g", 0, 0.2382, 0], ["Ta", "8l", 0, 0.2566, 0.3383], ["Fe", "2b", 0, 0.5, 0.5], ["Ru", "2c", 0.5, 0.5, 0], ["Ru", "4i", 0, 0, 0.1766], ["Ru", "4j", 0.5, 0, 0.3354]], "relaxed_in": "r²SCAN", "starting_structure": "a calculated one from the Alexandria database"}, "ground_state": {"method": "r²SCAN", "program": "dft", "energy_above_hull_meV_per_atom": 51, "magnetic_order": "antiferromagnetic", "kind_of_order_is_decided_in_this_method": false}, "notes_on_the_results": {"notes": ["At Ru1 the calculation gives a contact hyperfine field of size 7.2 T.", "At Ru2 the calculation gives a contact hyperfine field of size 10.5 T.", "At Ru3 the calculation gives a contact hyperfine field of size 2.8 T.", "By Löwdin's projections, Ru1's d orbitals hold 7.32 electrons, and dxy + dx²−y² − (dxz + dyz)/2 − dz² is −0.03, with z along the axis of Vzz; Ru2's d orbitals hold 7.33 electrons, and dxy + dx²−y² − (dxz + dyz)/2 − dz² is +0.01, with z along the axis of Vzz; Ru3's d orbitals hold 7.33 electrons, and dxy + dx²−y² − (dxz + dyz)/2 − dz² is 0.00, with z along the axis of Vzz. These counts move charge from anions to cations, so they compare only between sites with like neighbours, and to about 0.03 electron. A positive imbalance makes Vzz more positive, but uneven p orbitals, which aren't counted, often outweigh it.", "The remaining notes are on the crystal's structure and ground state.", "The magnetic order is undecided, since the lowest states are too close to rank with confidence."]}, "run_times": {"this_property": ["r²SCAN single point with electric field gradients, 2 runs (24 atoms, spin-polarised): 59 s (252 k-points) and 2.1 min (480 k-points) on 16 vCPUs (AMD EPYC).", "r²SCAN single point (24 atoms, 240 k-points, spin-polarised): 94 s on 16 vCPUs (AMD EPYC).", "Together these used 75 vCPU-minutes."]}}